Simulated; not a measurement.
{"formula": "ZrTi2Sb3", "space_group": "Pmc2_1", "property": "Bader charges", "method": {"name": "r²SCAN, with Bader's analysis of the density", "program": "our DFT code", "known_error": "In our tests on over 100 crystals, our DFT code's and VASP's mean charges of an element differed by 0.01 e in the median, and by about 0.3 e at most, in perchlorates, where our DFT code's match a calculation with all the electrons."}, "notes": ["Sites are numbered by element in the order of the structure's list, and are given only where an element's atoms differ by 0.05 e or more.", "A Bader charge is not an oxidation state: in a salt it's usually smaller, and in an alloy it also counts how the atoms share the space.", "Our own script averages the atoms' charges, and gives any maximum of the density on a bond between two like atoms of a non-metal or metalloid to those atoms.", "Electrons between the atoms, as in an electride, count as an atom's unless the density has a maximum there.", "The values leave out spin–orbit coupling.", "The remaining notes are on the crystal's structure and ground state.", "r²SCAN can give a metal moments that are too large, or that the real one lacks, and can choose the wrong order."], "caution": "The crystal's structure or ground state is in some doubt; see the notes after the results.", "structure": {"cell": {"a": 3.887, "b": 10.575, "c": 6.627}, "sites": [["Zr", "2a", 0, 0.1102, 0], ["Ti", "2a", 0, 0.2229, 0.4816], ["Ti", "2b", 0.5, 0.4635, 0.5004], ["Sb", "2a", 0, 0.3882, 0.7957], ["Sb", "2b", 0.5, 0.0733, 0.6679], ["Sb", "2b", 0.5, 0.2868, 0.1919]], "relaxed_in": "r²SCAN", "starting_structure": "a calculated one from the Alexandria database"}, "values": {"mean_charges_e": {"Zr": 1.41, "Ti": 1.2, "Sb": -1.27}, "charges_of_unlike_sites_e": {"Ti1": 1.16, "Ti2": 1.23, "Sb1": -1.22, "Sb2": -1.32, "Sb3": -1.27}, "mean_basin_volumes_Å3": {"Zr": 16.5, "Ti": 12.8, "Sb": 31.4}}, "ground_state": {"method": "r²SCAN", "program": "our DFT code", "energy_above_hull_meV_per_atom": 63, "magnetic_order": "ferromagnetic", "kind_of_order_is_decided_in_this_method": false}, "notes_on_the_results": {"notes": ["The remaining notes are on the crystal's structure and ground state.", "The magnetic order is undecided, since the lowest states are too close to rank with confidence."]}, "run_times": {"this_property": ["Our DFT code, r²SCAN single point with Bader charges (12 atoms, 336 k-points, spin-polarised): 91 s on 16 vCPUs (AMD EPYC)."]}}